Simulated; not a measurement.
{"step": "MoF3* → MoF2* + F*", "face": "tetragonal MoSi₂(110)", "about": "Part of a network of reactions for the thermal atomic layer deposition of MoSi2 on itself. The slab was cut from the crystal at rev-vdW-DF2's lattice (a = 3.215, c = 7.867 Å), and is 6.8 Å thick, with its lowest 50% of atoms held and Mo and Si outermost. In rev-vdW-DF2 its surface energy is 8% above that of the lowest face that was tried, (112), at chemical potentials midway between those of the film's equilibria with its two neighbouring solids. In rev-vdW-DF2's tests of this slab with Cl, CO and an adatom, a finer k-mesh than the energies' moved an energy of adsorption by up to 0.005 eV (0.2%), a wider cell (where the site was the same) by 0.007 eV (0.3%), and more held layers by 0.04 eV (2.1%), where the percentages are of those energies' mean size. The film is taken to be this form of the crystal, though it may grow in another, or be amorphous.", "method": "Plane-wave PAW DFT in our DFT code. rev-vdW-DF2 made the structures and vibrations, from starts that learned potentials proposed, and r²SCAN+rVV10, optB88-vdW and RPBE are single points on those structures. optB88-vdW is close kin to rev-vdW-DF2, so their agreement shows little, and RPBE has no dispersion, so it binds large fragments too weakly. A star marks what is adsorbed. Each fragment is alone in its cell on a clean face, where a film that grows is crowded and rough. Energies are electronic, with no zero-point energy unless they say so. The slab is Mo28Si56, with its lowest 42 atoms held, in a cell of 1.25 nm² by 25 Å, with a dipole correction. Its k-mesh is 2×2 shifted for structures and 3×3 for energies, which are extrapolated from a Gaussian smearing of 0.2 eV. Each energy had a search for lower electronic states. rev-vdW-DF2's also tested for a magnet, and the other methods have spin only where it found one. Wavenumbers are with the slab held still, so by the reduced mass the stretch of a bond to one of its atoms is too low, by up to about half where that atom is much the lighter. Reactants and products are each at their lowest found, and apart, from runs that aren't among those timed here. Atoms count as bonded within 1.22 times the sum of their covalent radii plus 0.1 Å, and hollows of different stacking aren't told apart.", "search": "The learned potential PET-MAD began 18 scans and 40 guesses with the bonds half made, and refined the lowest, which it also tried at 24 other places. Another learned potential climbed from 32 copies of the lowest tops. DFT tried 4 of the lowest paths, and a lower one may exist. Moves between sites and conformers are taken to be faster than the step. One calculator jumped between all these structures, which is the likely cause of any warning on its trajectory's energy.", "known_errors": ["Against 15 barriers of small molecules on Ru, Rh, Ir and NiAl, derived from measurements (three are those of functionals that match molecular beams, one of them RPBE), the mean absolute error was 0.41 eV (46% of the mean size) in rev-vdW-DF2, 0.50 (55%) in r²SCAN+rVV10, 0.35 (39%) in optB88-vdW and 0.16 (18%) in RPBE. On average rev-vdW-DF2 put the 7 from the gas 0.56 eV (77%) too low, the 5 splittings on the surface 0.29 eV (31%) too low and the 3 recombinations 0.28 eV (22%) too high. In rev-vdW-DF2, 29 differences between them of over 0.2 eV (0.87 on average) were 58% off, and 86% had the right sign. So rev-vdW-DF2 missed our pass mark (0.2 eV and 25%, with differences under 50% off and 85% right in sign). RPBE met it. Trends between faces are barely tested. No measured case had a halogen, a precursor or a large ligand, or was on Mo or a silicide.", "In all 26 whole reactions that were checked against tabulated enthalpies (of metal halides, carbonyls and RuO₄), all four methods put the way from the gaseous precursor to the film too far uphill, by a mean 1.6 to 1.9 eV a molecule (47% to 57% of the mean size). Their spread doesn't show this error, and how it's shared among the steps is unknown.", "A random 162 steps were searched again on PET-MAD alone, about three times as hard and from another seed. In rev-vdW-DF2 its top was over 0.1 eV lower (about 14% of a typical barrier) in 24, and that much higher in 11. Only 10 of the lower ones were converged saddles that lead to the products, and those were at most 0.5 eV lower.", "As a test of the program alone, VASP made r²SCAN+rVV10 single points on the same structures for 1099 steps of smaller fragments without spin. Its barriers differed from our DFT code's by a mean 0.004 eV (0.6% of their mean size), and by at most 0.03."], "outcome": "The top is a saddle that was converged on DFT's forces, with a negative curvature along its mode. DFT relaxations from its two sides gave the structures before and after it. Those could stop at 0.05 eV/Å, so either may be a shelf and no true minimum.", "top_above_the_reactants_eV": {"rev-vdW-DF2": 0.72, "r²SCAN+rVV10": 0.88, "optB88-vdW": 0.72, "RPBE": 0.74, "range": "0.16 eV, 21% of their mean size (0.16 eV without RPBE)"}, "reaction_energy_eV": {"rev-vdW-DF2": 0.12, "r²SCAN+rVV10": 0.26, "optB88-vdW": 0.11, "RPBE": 0.19, "range": "0.15 eV, 88% of their mean size (0.15 eV without RPBE)", "signs": "agree"}, "rates": {"about": "By transition-state theory, at kT/h over the highest in free energy of the top and the two sides, with no tunnelling, diffusion or count of equivalent paths. Where two fragments meet, a constant is per site, and is to be multiplied by both coverages. The adsorbate's atoms vibrate harmonically on a rigid slab, with imaginary modes and those under 50 cm⁻¹ raised to that, which understates the entropy of what is loosely bound.", "°C": [200, 300, 400], "forward": {"rev-vdW-DF2_zero_point_change_to_the_top_eV": -0.01, "rev-vdW-DF2_prefactor_over_the_top_at_300_°C_per_s": "2.8e+12", "log10_rate_constant_per_s": {"rev-vdW-DF2": [4.9, 6.3, 7.2], "r²SCAN+rVV10": [3.2, 4.8, 5.9], "optB88-vdW": [4.9, 6.2, 7.2], "RPBE": [4.7, 6.1, 7.0], "range": [1.7, 1.5, 1.3], "range_without_RPBE": [1.7, 1.5, 1.3]}}, "backward": {"rev-vdW-DF2_zero_point_change_to_the_top_eV": 0.0, "rev-vdW-DF2_prefactor_over_the_top_at_300_°C_per_s": "2.9e+12", "log10_rate_constant_per_s": {"rev-vdW-DF2": [6.1, 7.2, 8.0], "r²SCAN+rVV10": [5.9, 7.1, 7.9], "optB88-vdW": [6.0, 7.1, 7.9], "RPBE": [6.6, 7.7, 8.4], "range": [0.7, 0.6, 0.5], "range_without_RPBE": [0.2, 0.1, 0.1]}}}, "in_rev-vdW-DF2": {"apart": {"MoF3*": "Mo to 2 Mo and 2 Si; F to 1 Mo (×2)", "MoF2*": "Mo to 2 Mo and 2 Si; F to 1 Mo (×2)", "F*": "F to 1 Mo"}, "along_the_path": {"before": {"eV_against_the_top_on_the_structures_mesh": -0.76, "parting_Mo1–F4_Å": 2.03, "bonded": "Mo to 2 Mo and 2 Si; F to 1 Mo (×2)"}, "top": {"eV_against_the_top_on_the_structures_mesh": 0.0, "parting_Mo1–F4_Å": 3.03, "bonded": "Mo to 2 Mo and 2 Si; F to 1 Mo; F to 1 Mo and 1 Si"}, "after": {"eV_against_the_top_on_the_structures_mesh": -0.59, "parting_Mo1–F4_Å": 3.64, "bonded": "Mo to 2 Mo and 2 Si; F to 1 Mo (×2); F to 1 Si"}}, "at_the_top": {"bonds_to_the_slab_Å": {"Mo1–Si(s)": [2.35, 2.37], "Mo1–Mo(s)": [2.85, 3.01], "F2–Mo(s)": [2.22], "F4–Si(s)": [1.74], "F4–Mo(s)": [2.43]}, "own_bonds_Å": {"Mo1–F2": 2.0, "Mo1–F3": 1.9}, "bader_charge_e": -1.31, "bader_charges_e": {"Mo1": 0.86, "F2": -0.68, "F3": -0.63, "F4": -0.86}, "work_function_eV": {"clean": 4.45, "with_it": 4.97}, "d_band_centre_of_the_bonded_atoms_when_clean_eV": -0.11, "largest_move_of_a_slab_atom_Å": 0.25, "wavenumbers_cm-1": "54i 59 90 119 141 194 208 221 273 448 472 604", "structure_Å": "Mo1 0.00 0.00 1.86; F2 -1.97 -0.17 2.13; F3 1.10 0.17 3.39; F4 2.89 -0.87 1.54; Si(s) -0.35 1.54 0.09; Si(s) 0.48 -1.38 0.02; Mo(s) 2.21 0.87 0.00; Mo(s) -2.03 -0.67 -0.03; Si(s) 3.13 -1.80 0.09"}}, "run_times": ["a search for a fragment's poses with the learned potential PET-MAD (88 atoms): 753 s on 16 vCPUs (Intel Xeon).", "a search for a step's saddles with the learned potential PET-MAD (88 atoms): 1,319 s on 16 vCPUs (Intel Xeon).", "rev-vdW-DF2 search for a saddle and its ends in our DFT code, with the learned potential PET-MAD choosing the steps, 2 runs (88 atoms): 830 to 2,328 s each on 16 vCPUs (AMD EPYC, Intel Xeon).", "rev-vdW-DF2 relaxation of a slab in our DFT code (84 atoms): 23 s on 16 vCPUs (AMD EPYC).", "rev-vdW-DF2 single point on a slab in our DFT code, with a search for lower electronic states, 3 runs (84 to 88 atoms): 23 to 329 s each on 16 vCPUs (AMD EPYC, Intel Xeon).", "r²SCAN+rVV10 single point on a slab in our DFT code, with a search for lower electronic states, 2 runs (84 to 88 atoms): 89 to 235 s each on 16 vCPUs (AMD EPYC, Intel Xeon).", "optB88-vdW single point on a slab in our DFT code, with a search for lower electronic states, 2 runs (84 to 88 atoms): 34 to 88 s each on 16 vCPUs (AMD EPYC).", "RPBE single point on a slab in our DFT code, with a search for lower electronic states, 2 runs (84 to 88 atoms): 36 to 37 s each on 16 vCPUs (AMD EPYC).", "searches for saddles and their ends with a learned potential, and not DFT (88 atoms): 17 s on one shared H100.", "rev-vdW-DF2 force constants of an adsorbate by finite differences in our DFT code (88 atoms): 468 s on 16 vCPUs (AMD EPYC)."]}